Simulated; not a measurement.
{"material": "PdS₂ on HfSe₂", "family": "stacked monolayers of transition-metal dichalcogenides", "design": {"first": "HfSe2", "second": "PdS2"}, "what": "The band offsets of one monolayer on another. The barrier for an electron is the second sheet's conduction edge less the first's, and for a hole the first's valence edge less the second's. Where a sheet's two faces are of different elements, the one named last faces the other sheet. A polar sheet's free structure may be given either way up. No sheet's stability was tested. Structures are Cartesian, in Å.", "method": "Each free sheet is relaxed in r²SCAN+rVV10 within its structure type, after a rough relaxation in PBEsol. Its band edges against the vacuum are HSE06's, with r²SCAN's shift by spin–orbit coupling. A slightly strained common cell, relaxed in r²SCAN+rVV10, adds the dipole that joining makes. It stands for a twisted or incommensurate stack, on which the spacing and binding depend. The sheets' mixing of states and screening of each other are left out, as are excitons, and an alloy is one ordered cell. All is in VASP, without spin polarisation.", "check_against_measurements": {"summary": "Five measured barriers for electrons, all between dichalcogenides of Mo, W or Pt, were missed by 0.07 eV on average, and the difference between two that share a sheet by 0.13 eV, against 0.29 for predicting no change. Three are differences of excitons' energies that neglect their binding, so are probably too small (Baranowski 2017, Catanzaro 2023, Zhao 2024), one is converted from a valence offset (Li 2021, with Goryca 2019's gaps), and the only one from tunnelling spectra was missed by 0.26 eV (Zhang 2025). No polar sheet, no sheet of Zr, Hf or Pd, and no gap or binding energy was checked.", "properties": {"barrier for electrons": {"bar": "missed, with only five measured junctions and four independent changes, where it asks for six of each (their error in a change was 0.13 eV, against 0.29 for predicting none)", "least_change_taken_as_resolved": "0.3 eV"}}, "failed": {"barrier for holes": "an error in a change of 1.12 eV, against a bar of 0.35 and 1.07 for predicting no change, mostly through three doubtful measurements among nine"}}, "first": {"name": "HfSe2", "formula": "HfSe2", "structure_type": "octahedra, like CdI₂", "edges_against_the_facing_vacuum_eV": {"r2SCAN": {"valence": -5.887, "conduction": -4.928}, "HSE06": {"valence": -6.115, "conduction": -4.794}, "HSE06_with_spin_orbit_shift": {"valence": -5.924, "conduction": -4.792}}, "edges_in_this_cell's_zone": ["Γ", "M"], "gap_eV": 1.132, "least_direct_gap_eV": 2.052, "vacuum_rise_from_far_to_facing_side_eV": -0.0, "before_relaxing": {"symbols": ["Se", "Hf", "Se"], "cell": [[3.861, 0.0, 0.0], [-1.9305, 3.343724, 0.0], [0.0, 0.0, 17.046895]], "positions": [[-0.0, 2.229149, 7.0], [0.0, 0.0, 8.523448], [1.9305, 1.114575, 10.046895]]}, "relaxed": {"symbols": ["Se", "Hf", "Se"], "cell": [[3.752469, 0.0, 0.0], [-1.876235, 3.249734, 0.0], [0.0, 0.0, 17.114778]], "positions": [[-0.0, 2.166489, 7.0], [-0.0, 0.0, 8.557389], [1.876235, 1.083245, 10.114778]]}}, "second": {"name": "PdS2", "formula": "PdS2", "structure_type": "pentagons, like PdSe₂", "edges_against_the_facing_vacuum_eV": {"r2SCAN": {"valence": -5.717, "conduction": -4.298}, "HSE06": {"valence": -6.219, "conduction": -3.982}, "HSE06_with_spin_orbit_shift": {"valence": -6.212, "conduction": -3.998}}, "edges_in_this_cell's_zone": ["0.41 Å⁻¹ from Γ", "0.81 Å⁻¹ from Γ"], "gap_eV": 2.214, "least_direct_gap_eV": 2.674, "vacuum_rise_from_far_to_facing_side_eV": -0.0, "before_relaxing": {"symbols": ["Pd", "Pd", "S", "S", "S", "S"], "cell": [[5.4168, 0.0, 0.0], [0.0, 5.5388, 0.0], [0.0, 0.0, 15.3176]], "positions": [[0.0, 0.0, 7.6588], [2.7084, 2.7694, 7.6588], [2.112552, -0.636962, 7.0], [-2.112552, 0.636962, 8.3176], [0.595848, 2.132438, 7.0], [-0.595848, -2.132438, 8.3176]]}, "relaxed": {"symbols": ["Pd", "Pd", "S", "S", "S", "S"], "cell": [[5.40475, 0.0, 0.0], [0.0, 5.522563, 0.0], [0.0, 0.0, 15.2937]], "positions": [[0.0, 0.0, 7.64685], [2.702375, 2.761282, 7.64685], [2.150235, 4.914822, 7.0], [3.254515, 0.607741, 8.2937], [0.55214, 2.15354, 7.0], [4.85261, 3.369023, 8.2937]]}}, "alignment": "type I, with both carriers lowest in HfSe₂", "barriers_from_first_into_second_eV": {"electron": 0.741, "hole": 0.341}, "stack": {"principal_strains": [[-0.0011, -0.0094], [0.0097, 0.0011]], "spacing_A": 3.265, "rigid_binding_meV_per_A2": 14.83, "rise_of_second_sheet_by_the_dipole_eV": -0.053, "before_relaxing": {"symbols": ["Se", "Hf", "Se", "Se", "Hf", "Se", "Se", "Hf", "Se", "Se", "Hf", "Se", "Se", "Hf", "Se", "Se", "Hf", "Se", "Se", "Hf", "Se", "Se", "Hf", "Se", "Se", "Hf", "Se", "Se", "Hf", "Se", "Se", "Hf", "Se", "Se", "Hf", "Se", "Se", "Hf", "Se", "Se", "Hf", "Se", "Se", "Hf", "Se", "Pd", "Pd", "S", "S", "S", "S", "Pd", "Pd", "S", "S", "S", "S", "Pd", "Pd", "S", "S", "S", "S", "Pd", "Pd", "S", "S", "S", "S", "Pd", "Pd", "S", "S", "S", "S", "Pd", "Pd", "S", "S", "S", "S"], "cell": [[11.151772, 0.0, 0.0], [-5.575887, 16.231469, 0.0], [0.0, 0.0, 21.747478]], "positions": [[3.717256, 10.82098, 7.0], [3.717256, 12.985175, 8.557389], [1.858627, 11.903077, 10.114778], [5.575885, 7.574686, 7.0], [5.575885, 9.738881, 8.557389], [3.717256, 8.656783, 10.114778], [7.434514, 4.328392, 7.0], [7.434514, 6.492588, 8.557389], [5.575885, 5.410489, 10.114778], [9.293143, 1.082098, 7.0], [9.293143, 3.246294, 8.557389], [7.434514, 2.164196, 10.114778], [-1e-06, 10.82098, 7.0], [-1e-06, 12.985175, 8.557389], [-1.85863, 11.903077, 10.114778], [1.858628, 7.574686, 7.0], [1.858628, 9.738881, 8.557389], [-1e-06, 8.656783, 10.114778], [3.717257, 4.328392, 7.0], [3.717257, 6.492588, 8.557389], [1.858628, 5.410489, 10.114778], [5.575885, 1.082098, 7.0], [5.575886, 3.246294, 8.557389], [3.717256, 2.164196, 10.114778], [1.858627, 14.067274, 7.0], [7.434514, 0.0, 8.557389], [-2e-06, 15.149371, 10.114778], [-3.717258, 10.82098, 7.0], [-3.717258, 12.985175, 8.557389], [5.575884, 11.903077, 10.114778], [-1.85863, 7.574686, 7.0], [-1.858629, 9.738881, 8.557389], [7.434513, 8.656783, 10.114778], [-1e-06, 4.328392, 7.0], [-1e-06, 6.492588, 8.557389], [-1.85863, 5.410489, 10.114778], [1.858628, 1.082098, 7.0], [1.858628, 3.246294, 8.557389], [-1e-06, 2.164196, 10.114778], [-1.85863, 14.067274, 7.0], [3.717257, 0.0, 8.557389], [-3.717259, 15.149371, 10.114778], [5.575884, 14.067274, 7.0], [0.0, 0.0, 8.557389], [3.717255, 15.149371, 10.114778], [0.309999, 10.990979, 14.100628], [3.097943, 8.285735, 14.100628], [5.272276, 8.838461, 14.747478], [0.923608, 7.733008, 13.453778], [2.484333, 10.438253, 14.747478], [3.711552, 6.133216, 13.453778], [5.885885, 10.990979, 14.100628], [-2.477943, 8.285735, 14.100628], [-0.30361, 8.838461, 14.747478], [6.499494, 7.733008, 13.453778], [-3.091553, 10.438253, 14.747478], [9.287438, 6.133216, 13.453778], [0.31, 5.58049, 14.100628], [3.097943, 2.875245, 14.100628], [5.272277, 3.427971, 14.747478], [0.923609, 2.322518, 13.453778], [2.484333, 5.027763, 14.747478], [3.711552, 0.722726, 13.453778], [5.885885, 5.58049, 14.100628], [8.673829, 2.875245, 14.100628], [-0.303609, 3.427971, 14.747478], [6.499495, 2.322518, 13.453778], [8.060219, 5.027763, 14.747478], [9.287438, 0.722726, 13.453778], [0.31, 0.17, 14.100628], [-2.477943, 13.696224, 14.100628], [-0.30361, 14.248951, 14.747478], [6.499494, 13.143498, 13.453778], [-3.091554, 15.848743, 14.747478], [-1.864334, 11.543706, 13.453778], [5.885886, 0.17, 14.100628], [3.097942, 13.696224, 14.100628], [5.272276, 14.248951, 14.747478], [0.923608, 13.143498, 13.453778], [2.484332, 15.848743, 14.747478], [3.711552, 11.543706, 13.453778]]}, "relaxed": {"symbols": ["Se", "Hf", "Se", "Se", "Hf", "Se", "Se", "Hf", "Se", "Se", "Hf", "Se", "Se", "Hf", "Se", "Se", "Hf", "Se", "Se", "Hf", "Se", "Se", "Hf", "Se", "Se", "Hf", "Se", "Se", "Hf", "Se", "Se", "Hf", "Se", "Se", "Hf", "Se", "Se", "Hf", "Se", "Se", "Hf", "Se", "Se", "Hf", "Se", "Pd", "Pd", "S", "S", "S", "S", "Pd", "Pd", "S", "S", "S", "S", "Pd", "Pd", "S", "S", "S", "S", "Pd", "Pd", "S", "S", "S", "S", "Pd", "Pd", "S", "S", "S", "S", "Pd", "Pd", "S", "S", "S", "S"], "cell": [[11.151772, 0.0, 0.0], [-5.575887, 16.231469, 0.0], [0.0, 0.0, 21.692478]], "positions": [[3.715521, 10.822241, 7.011347], [3.716705, 12.983347, 8.575714], [1.856993, 11.897459, 10.140493], [5.569471, 7.577206, 7.013947], [5.575684, 9.736908, 8.577247], [3.71821, 8.65453, 10.163041], [7.427978, 4.334422, 7.000278], [7.436171, 6.493463, 8.571249], [5.584063, 5.404614, 10.152356], [9.292286, 1.075755, 7.000514], [9.293166, 3.242197, 8.553272], [7.444491, 2.156058, 10.124103], [0.008205, 10.828578, 7.003477], [0.00209, 12.99061, 8.568034], [-1.856756, 11.908739, 10.110886], [1.864713, 7.578092, 7.014642], [1.857069, 9.737817, 8.580015], [-0.010728, 8.6595, 10.13436], [3.716193, 4.338692, 7.014592], [3.716923, 6.493447, 8.589975], [1.85001, 5.406489, 10.155247], [5.574305, 1.085236, 7.014154], [5.577406, 3.247749, 8.572738], [3.719248, 2.171157, 10.143851], [1.861415, 14.072284, 7.005124], [7.435939, -0.003867, 8.576975], [0.001034, 15.146554, 10.154693], [-3.724254, 10.828498, 7.004884], [-3.718715, 12.990942, 8.568757], [5.576293, 11.895863, 10.136271], [-1.858559, 7.578928, 7.001431], [-1.857739, 9.741954, 8.55842], [7.444447, 8.658282, 10.133228], [0.007429, 4.335194, 7.0], [-0.001159, 6.493349, 8.572404], [9.292763, 5.396507, 10.114331], [1.860792, 1.086112, 7.015523], [1.855697, 3.248505, 8.575114], [-0.012026, 2.157069, 10.12267], [-1.85906, 14.082661, 7.006364], [3.717514, 0.000188, 8.583175], [-3.718227, 15.146271, 10.155145], [5.573675, 14.072746, 7.005638], [-0.002416, -0.003781, 8.57691], [3.717083, 15.136621, 10.150458], [0.314361, 10.986773, 14.019686], [3.103233, 8.288463, 14.01986], [5.263236, 8.843699, 14.671778], [0.936786, 7.720328, 13.407672], [2.481797, 10.436692, 14.659245], [3.716543, 6.133122, 13.394741], [5.887764, 10.988029, 14.022848], [-2.478578, 8.290824, 14.030143], [-0.30573, 8.843031, 14.6637], [6.498599, 7.727508, 13.406321], [-3.106699, 10.428428, 14.692478], [-1.858336, 6.144379, 13.429916], [0.31545, 5.57434, 14.029919], [3.105486, 2.875792, 14.030988], [5.264921, 3.432201, 14.684233], [0.940612, 2.318356, 13.420838], [2.481854, 5.022437, 14.668005], [3.711053, 0.718575, 13.397289], [5.885638, 5.575277, 14.024577], [8.674739, 2.880421, 14.016756], [-0.31225, 3.432278, 14.670866], [6.493924, 2.326739, 13.404894], [8.048795, 5.020234, 14.678762], [9.295002, 0.733868, 13.385575], [0.311981, 0.167082, 14.022436], [-2.47571, 13.697582, 14.027888], [-0.305982, 14.253423, 14.664867], [6.508327, 13.141933, 13.399205], [-3.09842, 15.840666, 14.672769], [-1.86508, 11.538503, 13.43121], [5.885369, 0.166822, 14.013041], [3.099098, 13.698952, 14.002974], [5.261909, 14.254155, 14.660327], [0.923408, 13.142051, 13.385747], [2.479304, 15.846153, 14.650296], [3.719855, 11.541518, 13.383696]]}}, "run_times": ["r²SCAN+rVV10 relaxation of a free sheet in VASP, on 9×9 k-points (3 atoms): 416 s on 16 vCPUs (AMD EPYC).", "r²SCAN and HSE06 bands of a free sheet in VASP, on 12×12 k-points (3 atoms): 106 s on 16 vCPUs (Intel Xeon).", "r²SCAN bands of a free sheet with spin–orbit coupling in VASP, on 24×24 k-points (3 atoms): 241 s on 16 vCPUs (AMD EPYC).", "r²SCAN+rVV10 relaxation of a free sheet in VASP, on 6×6 k-points (6 atoms): 737 s on 16 vCPUs (Intel Xeon).", "r²SCAN and HSE06 bands of a free sheet in VASP, on 10×8 k-points (6 atoms): 448 s on 16 vCPUs (Intel Xeon).", "r²SCAN bands of a free sheet with spin–orbit coupling in VASP, on 20×16 k-points (6 atoms): 824 s on 16 vCPUs (Intel Xeon).", "r²SCAN+rVV10 search for the stack's spacing in VASP, on 2×2 k-points (81 atoms): 1,974 s on 60 vCPUs (Intel Xeon).", "r²SCAN+rVV10 relaxation of the stack in VASP, on 2×2 k-points (81 atoms): 1,440 s on 60 vCPUs (Intel Xeon).", "r²SCAN+rVV10 energy and dipole of the stack in VASP, on 2×2 k-points (81 atoms): 873 s on 60 vCPUs (Intel Xeon).", "r²SCAN+rVV10 energy and dipole of the stack's lower sheet in VASP, on 2×2 k-points (45 atoms): 440 s on 60 vCPUs (Intel Xeon).", "r²SCAN+rVV10 energy and dipole of the stack's upper sheet in VASP, on 2×2 k-points (36 atoms): 269 s on 60 vCPUs (Intel Xeon)."]}